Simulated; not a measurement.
{"step": "Ta(C2H5)Cl4* → TaCl4* + C2H5*", "face": "Al₃Ta(110)", "about": "Part of a network of reactions for the thermal atomic layer deposition of Al3Ta on itself. The slab was cut from the crystal at rev-vdW-DF2's lattice (a = 3.846, c = 8.550 Å), and is 8.1 Å thick, with its lowest 57% of atoms held and Al outermost. In rev-vdW-DF2 it had the lowest surface energy of 23 endings of 9 low-index faces that aren't polar, each in its smallest cell, at chemical potentials midway between those of the film's equilibria with its two neighbouring solids. In rev-vdW-DF2's tests of this slab with Cl, CO and an adatom, a finer k-mesh than the energies' moved an energy of adsorption by up to 0.01 eV (0.7%), a wider cell (where the site was the same) by 0.01 eV (0.6%), and more held layers by 0.04 eV (2.3%), where the percentages are of those energies' mean size.", "method": "Plane-wave PAW DFT in our DFT code. rev-vdW-DF2 made the structures and vibrations, from starts that learned potentials proposed, and r²SCAN+rVV10, optB88-vdW and RPBE are single points on those structures. optB88-vdW is close kin to rev-vdW-DF2, so their agreement shows little, and RPBE has no dispersion, so it binds large fragments too weakly. A star marks what is adsorbed. Each fragment is alone in its cell on a clean face, where a film that grows is crowded and rough. Energies are electronic, with no zero-point energy unless they say so. The slab is Al66Ta18, with its lowest 48 atoms held, in a cell of 1.40 nm² by 25 Å, with a dipole correction. Its k-mesh is 2×2 shifted for structures and 3×3 for energies, which are extrapolated from a Gaussian smearing of 0.2 eV. Each energy had a search for lower electronic states. rev-vdW-DF2's also tested for a magnet, and the other methods have spin only where it found one. Wavenumbers are with the slab held still, so by the reduced mass the stretch of a bond to one of its atoms is too low, by up to about half where that atom is much the lighter. Reactants and products are each at their lowest found, and apart, from runs that aren't among those timed here. Atoms count as bonded within 1.22 times the sum of their covalent radii plus 0.1 Å, and hollows of different stacking aren't told apart.", "search": "The learned potential PET-MAD began 18 scans and 40 guesses with the bonds half made, and refined the lowest, which it also tried at 24 other places. Another learned potential climbed from 32 copies of the lowest tops. DFT tried 2 of the lowest paths, and a lower one may exist. Moves between sites and conformers are taken to be faster than the step. One calculator jumped between all these structures, which is the likely cause of any warning on its trajectory's energy.", "known_errors": ["Against 15 barriers of small molecules on Ru, Rh, Ir and NiAl, derived from measurements (three are those of functionals that match molecular beams, one of them RPBE), the mean absolute error was 0.41 eV (46% of the mean size) in rev-vdW-DF2, 0.50 (55%) in r²SCAN+rVV10, 0.35 (39%) in optB88-vdW and 0.16 (18%) in RPBE. On average rev-vdW-DF2 put the 7 from the gas 0.56 eV (77%) too low, the 5 splittings on the surface 0.29 eV (31%) too low and the 3 recombinations 0.28 eV (22%) too high. In rev-vdW-DF2, 29 differences between them of over 0.2 eV (0.87 on average) were 58% off, and 86% had the right sign. So rev-vdW-DF2 missed our pass mark (0.2 eV and 25%, with differences under 50% off and 85% right in sign). RPBE met it. Trends between faces are barely tested. No measured case had a halogen, a precursor or a large ligand, or was on Mo or a silicide.", "In all 26 whole reactions that were checked against tabulated enthalpies (of metal halides, carbonyls and RuO₄), all four methods put the way from the gaseous precursor to the film too far uphill, by a mean 1.6 to 1.9 eV a molecule (47% to 57% of the mean size). Their spread doesn't show this error, and how it's shared among the steps is unknown.", "A random 162 steps were searched again on PET-MAD alone, about three times as hard and from another seed. In rev-vdW-DF2 its top was over 0.1 eV lower (about 14% of a typical barrier) in 24, and that much higher in 11. Only 10 of the lower ones were converged saddles that lead to the products, and those were at most 0.5 eV lower.", "As a test of the program alone, VASP made r²SCAN+rVV10 single points on the same structures for 1099 steps of smaller fragments without spin. Its barriers differed from our DFT code's by a mean 0.004 eV (0.6% of their mean size), and by at most 0.03."], "outcome": "The top is a saddle that was converged on DFT's forces, with a negative curvature along its mode. DFT relaxations from its two sides gave the structures before and after it. Those could stop at 0.05 eV/Å, so either may be a shelf and no true minimum.", "top_above_the_reactants_eV": {"rev-vdW-DF2": 0.4, "r²SCAN+rVV10": 0.63, "optB88-vdW": 0.39, "RPBE": 0.52, "range": "0.24 eV, 49% of their mean size (0.24 eV without RPBE)"}, "reaction_energy_eV": {"rev-vdW-DF2": -0.88, "r²SCAN+rVV10": -0.76, "optB88-vdW": -0.88, "RPBE": -0.93, "range": "0.17 eV, 20% of their mean size (0.12 eV without RPBE)", "signs": "agree"}, "rates": {"about": "By transition-state theory, at kT/h over the highest in free energy of the top and the two sides, with no tunnelling, diffusion or count of equivalent paths. Where two fragments meet, a constant is per site, and is to be multiplied by both coverages. The adsorbate's atoms vibrate harmonically on a rigid slab, with imaginary modes and those under 50 cm⁻¹ raised to that, which understates the entropy of what is loosely bound.", "°C": [200, 300, 400], "forward": {"rev-vdW-DF2_zero_point_change_to_the_top_eV": -0.04, "rev-vdW-DF2_prefactor_over_the_top_at_300_°C_per_s": "5.6e+12", "log10_rate_constant_per_s": {"rev-vdW-DF2": [8.9, 9.6, 10.1], "r²SCAN+rVV10": [6.4, 7.6, 8.4], "optB88-vdW": [9.0, 9.7, 10.2], "RPBE": [7.7, 8.6, 9.2], "range": [2.6, 2.1, 1.8], "range_without_RPBE": [2.6, 2.1, 1.8]}}, "backward": {"rev-vdW-DF2_zero_point_change_to_the_top_eV": 0.0, "rev-vdW-DF2_prefactor_over_the_top_at_300_°C_per_s": "1.0e+12", "log10_rate_constant_per_s": {"rev-vdW-DF2": [-1.6, 0.8, 2.4], "r²SCAN+rVV10": [-2.8, -0.2, 1.6], "optB88-vdW": [-1.6, 0.8, 2.5], "RPBE": [-3.4, -0.7, 1.2], "range": [1.8, 1.5, 1.3], "range_without_RPBE": [1.2, 1.0, 0.9]}}}, "in_rev-vdW-DF2": {"apart": {"Ta(C2H5)Cl4*": "Ta to 4 Al and 1 Ta; Cl to 1 Al (×4)", "TaCl4*": "Ta to 4 Al and 1 Ta; Cl to 1 Al (×4)", "C2H5*": "C to 1 Al"}, "along_the_path": {"before": {"eV_against_the_top_on_the_structures_mesh": -0.23, "parting_Ta1–C2_Å": 2.42, "bonded": "Ta to 4 Al and 1 Ta; C to 1 Al; Cl to 1 Al (×3)"}, "top": {"eV_against_the_top_on_the_structures_mesh": 0.0, "parting_Ta1–C2_Å": 3.16, "bonded": "Ta to 4 Al and 1 Ta; C to 1 Al; Cl to 2 Al; Cl to 1 Al (×2)"}, "after": {"eV_against_the_top_on_the_structures_mesh": -0.21, "parting_Ta1–C2_Å": 4.0, "bonded": "Ta to 5 Al and 1 Ta; C to 2 Al; H to 1 Al; Cl to 1 Al (×3)"}}, "at_the_top": {"bonds_to_the_slab_Å": {"Ta1–Al(s)": [2.72, 2.98, 3.0, 3.31], "Ta1–Ta(s)": [2.88], "C2–Al(s)": [2.08], "Cl9–Al(s)": [2.41, 2.78], "Cl10–Al(s)": [2.33], "Cl12–Al(s)": [2.33]}, "own_bonds_Å": {"C2–C5": 1.53, "Ta1–Cl9": 2.71, "Ta1–Cl10": 2.57, "Ta1–Cl11": 2.39, "Ta1–Cl12": 2.52}, "bader_charge_e": -2.37, "bader_charges_e": {"Ta1": 1.08, "C2": -0.63, "C5": 0.02, "Cl9": -0.77, "Cl10": -0.75, "Cl11": -0.56, "Cl12": -0.73}, "work_function_eV": {"clean": 4.01, "with_it": 4.83}, "d_band_centre_of_the_bonded_atoms_when_clean_eV": 0.47, "largest_move_of_a_slab_atom_Å": 0.29, "wavenumbers_cm-1": "68i 42 50 62 68 88 101 112 130 140 153 183 196 199 204 225 242 254 257 307 391 543 858 931 980 1133 1184 1349 1365 1430 1436 2807 2913 2965 2990 3067", "structure_Å": "Ta1 0.00 0.00 1.61; C2 -2.41 -1.93 2.29; H3 -3.51 -1.83 2.17; H4 -2.16 -1.12 2.98; C5 -2.05 -3.28 2.91; H6 -2.37 -4.13 2.27; H7 -2.54 -3.41 3.89; H8 -0.97 -3.37 3.07; Cl9 2.48 -1.01 2.03; Cl10 -1.98 1.48 2.32; Cl11 -0.01 -0.63 3.91; Cl12 1.31 2.03 2.32; Ta(s) -0.49 0.21 -1.22; Al(s) 0.81 -2.12 0.10; Al(s) -1.90 2.27 0.13; Al(s) -1.89 -1.91 0.28; Al(s) 0.88 2.39 0.06; Al(s) 3.57 -1.92 0.09"}}, "doubts": ["Some of these results are doubtful; see the notes after them."], "notes_on_the_results": {"doubts": ["TaCl4* had the program's warning on its electronic state: unconfirmed state."]}, "run_times": ["a search for a fragment's poses with the learned potential PET-MAD (96 atoms): 804 s on 16 vCPUs (AMD EPYC).", "a search for a step's saddles with the learned potential PET-MAD (96 atoms): 1,296 s on 16 vCPUs (AMD EPYC).", "rev-vdW-DF2 search for a saddle and its ends in our DFT code, with the learned potential PET-MAD choosing the steps, 2 runs (96 atoms): 547 to 1,359 s each on 16 vCPUs (AMD EPYC).", "rev-vdW-DF2 relaxation of a slab in our DFT code (84 atoms): 35 s on 16 vCPUs (AMD EPYC).", "rev-vdW-DF2 single point on a slab in our DFT code, with a search for lower electronic states, 3 runs (84 to 96 atoms): 18 to 240 s each on 16 vCPUs (AMD EPYC).", "r²SCAN+rVV10 single point on a slab in our DFT code, with a search for lower electronic states, 2 runs (84 to 96 atoms): 126 to 134 s each on 16 vCPUs (AMD EPYC).", "optB88-vdW single point on a slab in our DFT code, with a search for lower electronic states, 2 runs (84 to 96 atoms): 29 to 60 s each on 16 vCPUs (AMD EPYC).", "RPBE single point on a slab in our DFT code, with a search for lower electronic states, 2 runs (84 to 96 atoms): 28 to 75 s each on 16 vCPUs (AMD EPYC).", "searches for saddles and their ends with a learned potential, and not DFT (96 atoms): 41 s on one shared H100.", "rev-vdW-DF2 force constants of an adsorbate by finite differences in our DFT code, 2 runs (96 atoms): 773 to 1,414 s each on 16 vCPUs (AMD EPYC)."]}